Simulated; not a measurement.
{"formula": "Sc3Ag2Al7", "space_group": "R-3m", "property": "electric field gradients and quadrupole couplings", "method": {"name": "r²SCAN", "program": "dft", "known_error": "In our tests on 74 crystals, 83 quadrupole couplings of various elements lay typically 10% from the measured ones, and within 25% four times in five, though small ones can be far off."}, "notes": ["The gradients are for atoms at rest. Vzz is the tensor's principal value of largest size. A coupling is the size of eQVzz/h, for the isotope's tabulated quadrupole moment Q (Stone, IAEA, INDC(NDS)-0833, 2021). A site's number counts its element's sites in the structure's order."], "caution": "Some of these results are doubtful; see the notes after them.", "structure": {"cell": {"a": 5.368, "c": 25.717}, "sites": [["Sc", "3a", 0, 0, 0], ["Sc", "6c", 0, 0, 0.1436], ["Ag", "6c", 0, 0, 0.3351], ["Al", "3b", 0, 0, 0.5], ["Al", "18h", 0.1631, 0.8369, 0.2483]], "relaxed_in": "r²SCAN", "starting_structure": "a calculated one from the Alexandria database"}, "values": {"sites": {"Sc1": {"Vzz_1e21_V_per_m2": 0.67, "asymmetry": 0.0, "isotope": "45Sc", "quadrupole_coupling_size_MHz": 3.55, "highest_NQR_line_MHz": 0.761}, "Sc2": {"Vzz_1e21_V_per_m2": 0.93, "asymmetry": 0.0, "isotope": "45Sc", "quadrupole_coupling_size_MHz": 4.97, "highest_NQR_line_MHz": 1.07}, "Ag": {"Vzz_1e21_V_per_m2": -1.96, "asymmetry": 0.0}, "Al1": {"Vzz_1e21_V_per_m2": 0.29, "asymmetry": 0.0, "Vzz_axis": "along c", "isotope": "27Al", "quadrupole_coupling_size_MHz": 1.03, "highest_NQR_line_MHz": 0.308}, "Al2": {"Vzz_1e21_V_per_m2": 0.38, "asymmetry": 0.14, "Vzz_axis": "at 30° to its shortest bond (to Al)", "isotope": "27Al", "quadrupole_coupling_size_MHz": 1.36, "highest_NQR_line_MHz": 0.406}}}, "ground_state": {"method": "r²SCAN", "program": "dft", "energy_above_hull_meV_per_atom": 25, "magnetic_order": "none"}, "notes_on_the_results": {"notes": ["By Löwdin's projections, Al1's p orbital along the axis of Vzz holds 0.70 electrons, and the two across it 0.86 each on average; Al2's p orbital along the axis of Vzz holds 0.74 electrons, and the two across it 0.92 each on average. These counts move charge from anions to cations, so they compare only between sites with like neighbours, and to about 0.03 electron. In our tests an imbalance of under 0.2 electron followed the gradient poorly.", "At Sc1, Sc2 and Ag, a coarser mesh of k-points may change the gradient by up to a quarter, or by 0.04 × 10²¹ V/m² where it is small."]}, "run_times": {"this_property": ["r²SCAN single point with electric field gradients (12 atoms, 864 k-points): 8 s on 16 vCPUs (AMD EPYC).", "r²SCAN single point with electric field gradients (12 atoms, 500 k-points): 14 s on 4 vCPUs (AMD EPYC).", "r²SCAN single point (12 atoms, 500 k-points): 19 s on 4 vCPUs (AMD EPYC).", "Together these used 4.3 vCPU-minutes."]}}